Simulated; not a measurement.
{"formula": "Gd3Rh2Cd3", "space_group": "P-62m", "property": "orbital make-up of the electronic states", "method": {"name": "r²SCAN, with Löwdin's projections of the states", "program": "our DFT code", "known_error": "In our tests on 61 crystals, our DFT code and VASP agreed within 0.05 eV on a centre and 1 point on a share nine times in ten, but another choice of orbitals often changes a share by 10 to 60% of itself, and typically moves a centre by 0.1 eV, or by 0.3 for an early metal's d and 0.7 for a metal's p."}, "notes": ["Our DFT code projects the states on free atoms' orbitals, made orthogonal by Löwdin's method, and our own script averages over energy, so counts and shares are approximate.", "A shell's centre is the mean energy of the middle 80% of its filled states, over all its element's atoms, and its marks are the means around their 10% and 90% points. Its count includes its share of the bonds, so a formally empty shell has one too.", "In our tests against measurement (in arXiv:1505.05245 and arXiv:2007.11150), r²SCAN put the d states of Zn and Cd 1.6 to 3.2 eV too high.", "r²SCAN puts Gd's filled 4f states about 3 eV too high, and its empty ones too low.", "Energies are from the Fermi level, and states are counted down to −12 eV, or −17 for Gd 5d and Cd 4d. A shell may have gaps between its marks, so its centre is a mean and needn't be a level. Weight in a distant band can pull a mark far out, and the centre too.", "Densities of states are of both spins, and are converged to about 5%, except beside narrow peaks and in dips. Those at the Fermi level are averaged over about 0.1 eV, so beside a steep edge they take in its tail.", "The rest of the states lies in shells that aren't named, such as most elements' outer s, or in no orbital, as between the atoms. Most metals' empty p shells aren't projected on, so their neighbours' counts and shares take in part of that weight.", "The d shell of Gd is wide enough to take in part of the neighbours' states, so its weight in the filled states and at the Fermi level can be too high.", "These states are calculated without spin–orbit coupling, which would split Gd 4f.", "The remaining notes are on the crystal's structure and ground state.", "r²SCAN can choose the wrong magnetic order in a metal."], "structure": {"cell": {"a": 7.522, "c": 3.736}, "sites": [["Gd", "3f", 0.4236, 0, 0], ["Rh", "2d", "1/3", "2/3", 0.5], ["Cd", "3g", 0.7707, 0, 0.5]], "relaxed_in": "r²SCAN", "starting_structure": "a guess, made by putting other elements into another crystal's structure, and relaxing or resizing it with learned potentials"}, "values": {"filled_shells": {"Gd 5d": {"electrons_per_atom": 2.3, "centre_eV": -2.11, "lower_mark_eV": -4.5, "upper_mark_eV": -0.3}, "Gd 4f": {"electrons_per_atom": 7.0, "centre_eV": -5.24, "lower_mark_eV": -5.3, "upper_mark_eV": -5.2}, "Rh 4d": {"electrons_per_atom": 8.5, "centre_eV": -2.22, "lower_mark_eV": -3.2, "upper_mark_eV": -1.2}, "Cd 4d": {"electrons_per_atom": 9.9, "centre_eV": -9.08, "lower_mark_eV": -9.4, "upper_mark_eV": -8.8}}, "states_at_the_fermi_level_per_eV_per_atom": 0.51, "mean_states_per_eV_per_atom_in_ranges_from_the_fermi_level": {"−1.5 to 0 eV": 0.59, "−0.3 to 0 eV": 0.62, "0 to 0.3 eV": 0.56, "0 to 1.5 eV": 0.64}, "shares_at_the_fermi_level_percent": {"Gd 5d": 51, "Rh 4d": 14, "Gd 4f": 2, "Cd 4d": 1, "the rest": 32}, "states_at_the_fermi_level_per_eV_per_atom_of_its_element": {"Gd 5d": 0.69, "Gd 4f": 0.025, "Rh 4d": 0.28, "Cd 4d": 0.008}}, "ground_state": {"method": "r²SCAN", "program": "our DFT code", "energy_above_hull_meV_per_atom": 1, "magnetic_order": "ferromagnetic"}, "notes_on_the_results": {"notes": ["Within 1.5 eV of the Fermi level the density of states, per eV and atom and averaged over about 0.1 eV, is highest (0.73) at +0.90 eV. Within 1.5 eV of the Fermi level it is lowest (0.50) at +0.05 eV."]}, "run_times": {"this_property": ["Our DFT code, r²SCAN single point with density of states (8 atoms, 360 k-points, 1,800-point k-mesh for the density of states, spin-polarised): 2.0 min on 16 vCPUs (Intel Xeon)."]}}